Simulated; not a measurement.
{"formula": "Rb2CuVS4", "space_group": "Fddd", "property": "Seebeck coefficient against doping and temperature", "of": {"carriers": "electrons"}, "method": {"name": "Boltzmann equation at a constant relaxation time, on r²SCAN's bands with spin–orbit coupling and without rVV10", "program": "The DFT code and BoltzTraP2 26.3.1", "known_error": "In our only tests with gaps over 1 eV in r²SCAN, on three oxides and TiCoSb, whose gaps reach 2.2 eV, it fell short of all 14 measured coefficients, typically by a third. Our checks add no k-points between the lines that a note describes, so a value can occasionally be off by several times what they show, above all where many bands cross near an edge, as in a supercell."}, "notes": ["Each mass is that of one parabolic band with as many electrons and the same conductivity or Seebeck coefficient. Those are of the electrons alone, and count the undoped crystal's own among them.", "While one sign of carrier conducts, the coefficient depends on how the relaxation time changes with energy, and not on its length. The second set of values has scattering in proportion to the density of states, which in doped crystals missed measurements by more, nearly always falling short, and sometimes had the wrong sign.", "Doping only moves the Fermi level in the static crystal's bands, which is crude at 10²¹ per cm³. Phonon drag and polarons are left out, and whether the crystal can be so doped or so heated isn't calculated.", "The remaining notes are on the crystal's structure and ground state.", "r²SCAN+rVV10 puts Cu's and Ag's filled d levels too high, so such a compound's gap is typically 0.6 to 1.1 eV too narrow, and can close."], "caution": "Some of these results are doubtful; see the notes after them.", "values": {"net_doping_per_cm3": [1e+18, 1e+19, 1e+20, 1e+21], "seebeck_coefficient_microvolt_per_K": {"300 K": [-687, -489, -292, -106], "600 K": [-756, -558, -360, -166], "900 K": [-731, -594, -396, -199]}, "seebeck_coefficient_with_scattering_by_density_of_states_microvolt_per_K": {"300 K": [-659, -460, -263, -71], "600 K": [-715, -517, -318, -120], "900 K": [-694, -556, -358, -162]}, "seebeck_coefficient_by_axis_microvolt_per_K": {"a": {"300 K": [-686, -487, -290, -111], "600 K": [-764, -566, -368, -177], "900 K": [-713, -602, -404, -208]}, "b": {"300 K": [-694, -496, -298, -101], "600 K": [-745, -546, -348, -148], "900 K": [-759, -578, -379, -180]}, "c": {"300 K": [null, null, null, null], "600 K": [null, null, null, null], "900 K": [null, null, null, null]}}, "conductivity_over_relaxation_time_1e18_per_ohm_m_s": {"300 K": [0.0075, 0.075, 0.75, 7.2], "600 K": [0.0063, 0.063, 0.62, 5.7], "900 K": [0.005, 0.048, 0.48, 4.4]}, "conductivity_over_relaxation_time_by_axis_1e18_per_ohm_m_s": {"a": {"300 K": [0.013, 0.13, 1.3, 12], "600 K": [0.011, 0.11, 1.1, 10], "900 K": [0.0096, 0.09, 0.9, 8.3]}, "b": {"300 K": [0.0078, 0.078, 0.79, 8.0], "600 K": [0.0064, 0.064, 0.64, 5.7], "900 K": [0.0047, 0.046, 0.45, 4.0]}, "c": {"300 K": [null, null, null, null], "600 K": [null, null, null, null], "900 K": [null, null, null, null]}}, "undoped_seebeck_coefficient_microvolt_per_K": {"900 K": 322}, "undoped_seebeck_coefficient_with_scattering_by_density_of_states_microvolt_per_K": {"900 K": 331}, "undoped_seebeck_coefficient_by_axis_microvolt_per_K": {"a": {"900 K": 473}, "b": {"900 K": -302}, "c": {"900 K": null}}, "undoped_conductivity_over_relaxation_time_1e18_per_ohm_m_s": {"900 K": 0.0019}, "undoped_conductivity_over_relaxation_time_by_axis_1e18_per_ohm_m_s": {"a": {"900 K": 0.0045}, "b": {"900 K": 0.00091}, "c": {"900 K": null}}, "undoped_carriers_of_each_sign_per_cm3": {"900 K": 1.3e+17}, "fermi_level_above_the_conduction_band_bottom_eV": {"300 K": [-0.15, -0.09, -0.03, 0.07], "600 K": [-0.35, -0.23, -0.11, 0.03], "900 K": [-0.57, -0.39, -0.21, -0.02]}, "conductivity_mass_in_electron_masses": {"300 K": [3.8, 3.8, 3.8, 3.9], "600 K": [4.5, 4.5, 4.5, 5.0], "900 K": [5.9, 5.9, 5.9, 6.5]}, "seebeck_mass_in_electron_masses": {"300 K": [4.5, 4.5, 4.4, 3.9], "600 K": [3.8, 3.8, 3.8, 3.6], "900 K": [3.4, 3.4, 3.4, 3.2]}, "highest_power_factor_over_relaxation_time_1e10_W_per_m_K2_s": {"300 K": 9.3, "600 K": 16, "900 K": 17}, "doping_at_that_power_factor_per_cm3": {"300 K": 5e+20, "600 K": 9e+20, "900 K": 1e+21}, "seebeck_coefficient_at_that_power_factor_microvolt_per_K": {"300 K": -161, "600 K": -179, "900 K": -199}, "gap_of_these_bands_eV": 1.46}, "structure": {"origin_choice": 2, "cell": {"a": 5.405, "b": 13.221, "c": 23.186}, "sites": [["Rb", "16g", 0.125, 0.125, 0.4462], ["Cu", "8a", 0.125, 0.125, 0.125], ["V", "8b", 0.125, 0.125, 0.625], ["S", "32h", 0.1073, 0.2801, 0.9286]], "relaxed_in": "r²SCAN+rVV10", "starting_structure": "a measured one from the Crystallography Open Database"}, "ground_state": {"method": "r²SCAN+rVV10", "program": "dft", "energy_above_hull_meV_per_atom": 0, "magnetic_order": "none"}, "notes_on_the_results": {"notes": ["The undoped crystal's own electrons and holes change the coefficient by 10 μV/K or more up to 10¹⁸ per cm³ at 900 K, and the second set's often at heavier doping and lower temperature too. Those values hang on the gap, and on giving electrons and holes the same relaxation time. r²SCAN usually makes a gap too narrow.", "The bands have a gap of 1.46 eV, against a gap of 1.46 eV without spin–orbit coupling.", "Within 0.3 eV of their bottom, the conduction bands have minima at Γ (one valley), at the zone-boundary point k = (0, 0, 1) (one valley, 0.01 eV higher), at Γ (one valley, 0.11 eV higher), at the zone-boundary point k = (0, 0, 1) (one valley, 0.17 eV higher) and further off at other points. Here k is in the reciprocal axes of the conventional cell. Valleys with a barrier of under 15 meV between them count as one. Where two bands cross, the interpolation can make the crossing look like a valley.", "The sums count the calculated bands' states within 1.2 eV of the band edges, with BoltzTraP2's limit on the Fermi function's argument (fd._FD_XMAX) set to 60. For the second set, our script finds the mean squared velocity at each energy in bins of 0.005 meV, on up to eight randomly shifted k-meshes.", "BoltzTraP2 interpolated the bands from 230 k-points that symmetry leaves distinct, and misses further points near the edges by about 1 meV. The crystal's lattice planes lie up to 11.6 Å apart, so each k-point near a band edge was put on a line of 16 across the zone, at right angles to those planes. As a check, the sums were repeated with lines of half as many, and with a Fourier series that is smoother from one line to the next, each time with other random shifts. That changes the given tables of Seebeck coefficients and conductivities by 5% or less, with a coefficient's size taken as at least 86 μV/K and at most 500. Any that it changes by over 5%, or doesn't give, is null, as is an axis's coefficient wherever its conductivity is. So is any mass or power factor that rests on one, or itself changes by over 10%, or whose best doping isn't settled.", "The undoped values hang on the gap, and the coefficient above all on the assumption that electrons and holes have the same relaxation time. At 300 and 600 K so few carriers cross the gap that they aren't given.", "The values without an axis are for grains of all orientations side by side. It can conduct under 5% as well along c as it does at best, so the coefficient there is of little use, and a few carriers of the other sign can set it.", "The highest power factor is sought among the dopings of 10¹⁷ to 10²¹ per cm³ that give the coefficient the carriers' own sign, and leave the Fermi level within 0.5 eV of the gap. At 900 K it is still rising at one of those limits."]}, "run_times": {"this_property": ["r²SCAN single point (16 atoms, 20 k-points): 7 s on 4 vCPUs (AMD EPYC).", "r²SCAN single point (16 atoms, 160 k-points): 9 s on 16 vCPUs (AMD EPYC).", "r²SCAN single point with band energies (16 atoms, 20 k-points, bands at 44 k-points): 10 s on 16 vCPUs (AMD EPYC).", "r²SCAN single point with band energies, 3 runs (16 atoms, 20 k-points): from 7 s (bands at 7 k-points) to 11 s (bands at 29 k-points) on 4 vCPUs (AMD EPYC), summing to 25 s.", "r²SCAN+SOC single point with band energies, 2 runs (16 atoms, 20 k-points): 63 s (bands at 37 k-points) and 97 s (bands at 90 k-points) on 16 vCPUs (Intel Xeon).", "r²SCAN+SOC single point with band energies (16 atoms, 20 k-points, bands at 149 k-points): 2.6 min on 16 vCPUs (Intel Xeon).", "BoltzTraP2, band interpolation and Boltzmann transport, 3 runs (16 atoms, 16 bands): from 15 s (122 irreducible k-points) to 19 s (230 irreducible k-points) on 4 vCPUs (AMD EPYC), summing to 52 s.", "BoltzTraP2, band interpolation and search for valleys (16 atoms, 16 bands, 87 irreducible k-points): 2 s on 4 vCPUs (AMD EPYC).", "Together these used 96 vCPU-minutes."]}}